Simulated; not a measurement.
{"formula": "CsMn2PuBr8", "space_group": "R-3", "property": "refractive index and optical absorption", "method": {"name": "r²SCAN+U+rVV10 by independent particles, moved to HSE06's gap, without excitons, local fields, phonons or spin–orbit coupling", "program": "dft", "known_error": "We have no test on magnets, and in our tests on 54 other crystals with direct gaps over 1.2 eV, it missed the refractive index measured below the gap by 3% on average."}, "notes": ["Spin–orbit coupling, which is left out, splits a partly filled f shell, and may change the gap and this spectrum markedly.", "The onsets share the error of HSE06's gap. We have no test on such magnets, and in our tests on four magnetic dioxides of actinides HSE06 missed the measured gap by 0.3 eV on average.", "The remaining notes are on the crystal's structure and ground state.", "A partly filled 5f shell has several states in r²SCAN, and a calculation can end in one that is up to 0.1 eV per atom above the lowest, with another gap and another ranking of the magnetic orders.", "r²SCAN puts the filled 5f levels of plutonium too high and the empty ones too low, so the real gap may be much wider than r²SCAN's, as it was by 1.5 to 2 eV in our tests of three dioxides.", "With spin–orbit coupling a gap in r²SCAN+U+rVV10 is usually too narrow, so it needn't be nearer the real one than the gap without.", "r²SCAN+U+rVV10 can choose the wrong magnetic order, or give one to a crystal that really has none."], "caution": "Some of these results are doubtful; see the notes after them.", "structure": {"cell": {"a": 6.881, "c": 29.587}, "sites": [["Cs", "3a", 0, 0, 0], ["Mn", "6c", 0, 0, 0.2529], ["Pu", "3b", 0, 0, 0.5], ["Br", "6c", 0, 0, 0.3348], ["Br", "18f", 0.0177, 0.3548, 0.777]], "relaxed_in": "r²SCAN+U+rVV10 (U = 1.7 eV on Mn)", "starting_structure": "a calculated one from the Alexandria database"}, "values": {"refractive_index_at_long_wavelengths": 1.78, "electronic_permittivity": 3.15, "refractive_index_at_589_nm": 1.81, "refractive_index_at_589_nm_by_polarisation": {"across c": 1.8, "along c": 1.82}, "birefringence_at_long_wavelengths": 0.018, "birefringence_at_589_nm": 0.021, "abbe_number": 36, "onset_of_direct_absorption_at_1_per_μm_eV": 3.88, "onset_above_band_gap_eV": 0.75, "onset_of_direct_absorption_at_10_per_μm_eV": 5.57, "direct_absorption_at_589_nm_per_μm": 0, "efficiency_of_an_ideal_solar_cell_0.5_μm_thick_by_direct_absorption_percent": 0.3}, "ground_state": {"method": "r²SCAN+U+rVV10", "program": "dft", "energy_above_hull_meV_per_atom": 85, "magnetic_order": "antiferromagnetic"}, "notes_on_the_results": {"notes": ["Every transition is moved up by 2.07 eV, which makes the least direct gap 3.17 eV, as in HSE06. The band gap in HSE06 is 3.13 eV, and without phonons nothing is absorbed between the two.", "The transition across r²SCAN+U+rVV10's least direct gap is forbidden or nearly so: its Kane energy 2|p|²/m is under 0.01 eV. No transition at that point up to 3.0 eV higher has a mean Kane energy of 1 eV.", "Direct absorption that is under 1 per μm, but can still matter in a thick piece, begins at the least direct gap of 3.17 eV.", "Some polarisation reaches 1 per μm at 3.86 eV, and at 4.50 eV all of them do, a spread of 0.64 eV. By axis, it is first reached at 4.19 eV across c and 3.86 eV along c. In between, the strongest absorption falls back to 0.15 per μm, at 4.10 eV.", "Up to 10 eV, the mean ε₂, smoothed by 0.1 eV, has peaks of 1.4 at 6.0 eV and 3.1 at 8.0 eV.", "Sunlight (AM1.5G) offers 1.2 mA/cm² above the band gap of 3.13 eV, of which a film 500 nm thick on a mirror, with no reflection at its front, absorbs 0.1. With only the radiative loss of a perfect absorber with that gap, a film's efficiency would be 0.3%. That is as uncertain as the absorption near the edge.", "The shift exceeds the gap that it corrects, so the strength of the absorption near the edge is uncertain. Where that absorption is strong, the index is uncertain too, even at long wavelengths. In a magnet one shift for all transitions is crude, and those within an ion's own shell, which colour many such crystals, are missing. Its magnetic order, with its orbitals, has less symmetry than the given structure, and so adds to any difference between polarisations. Domains, or warmth, would average that part out. With Pu, spin–orbit coupling could lower the edge by anything from almost nothing to about 1.2 eV, and no value from this spectrum is corrected for that. If p, d or f levels of Pu form a band edge, spin–orbit coupling mixes them, which can brighten a weak or forbidden transition, though not one that parity forbids, and can shrink the spread between polarisations. r²SCAN+U+rVV10 misplaces the f levels of Pu, so the transitions from or to them are unreliable.", "The order of its spins splits polarisations that the given structure makes alike, so the spread of the onsets is unsure, and the birefringence may owe something to that order.", "The remaining notes are on the crystal's structure and ground state.", "The crystal's relaxation moved far from the starting structure.", "The ground state's moments on plutonium are the spins alone, without the orbital moments that spin–orbit coupling brings. The real moments on plutonium, and their order, may be quite different, or they may vanish.", "In its magnetic order, a distortion strains the crystal by up to 0.3%, which is averaged out in the structure that is given."]}, "run_times": {"this_property": ["HSE06 single point with band energies, 2 runs (24 atoms, 12 k-points, bands at 6 k-points, spin-polarised): 29 to 55 min each on 32 vCPUs (Intel Xeon).", "PBEsol+U single point, 2 runs (24 atoms, 4 k-points, spin-polarised): 39 to 74 s each on 4 vCPUs (Intel Xeon).", "PBEsol+U search for the lowest filling of the orbitals (24 atoms, 4 k-points, spin-polarised, light settings): 5.2 min on 4 vCPUs (Intel Xeon).", "r²SCAN+U+rVV10 single point with independent-particle optics, 2 runs (24 atoms, 64 k-points, spin-polarised): 9.8 min (1 k-point for the optics, 84 empty bands) and 95 min (182 empty bands, k·p interpolation between the k-points) on 16 vCPUs (Intel Xeon).", "Together these used 73 vCPU-hours."]}}